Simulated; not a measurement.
{"formula": "MgMn6GaGe5", "space_group": "Cm", "property": "Bader charges", "method": {"name": "r²SCAN, with Bader's analysis of the density", "program": "our DFT code", "known_error": "In our tests on over 100 crystals, our DFT code's and VASP's mean charges of an element differed by 0.01 e in the median, and by about 0.3 e at most, in perchlorates, where our DFT code's match a calculation with all the electrons."}, "notes": ["Sites are numbered by element in the order of the structure's list, and are given only where an element's atoms differ by 0.05 e or more.", "A Bader charge is not an oxidation state: in a salt it's usually smaller, and in an alloy it also counts how the atoms share the space.", "Our own script averages the atoms' charges, and gives any maximum of the density on a bond between two like atoms of a non-metal or metalloid to those atoms.", "Electrons between the atoms, as in an electride, count as an atom's unless the density has a maximum there.", "The remaining notes are on the crystal's structure and ground state.", "r²SCAN can give a metal moments that are too large, or that the real one lacks, and can choose the wrong order.", "r²SCAN's large moments on Mn made several metals' volumes over 5% too large in our tests."], "structure": {"cell": {"a": 9.148, "b": 5.299, "c": 8.093, "beta": 90}, "sites": [["Mg", "2a", 0, 0, 0], ["Mn", "2a", 0.4988, 0, 0.2406], ["Mn", "2a", 0.4991, 0, 0.7278], ["Mn", "4b", 0.2504, 0.2485, 0.231], ["Mn", "4b", 0.2509, 0.2488, 0.7394], ["Ga", "2a", 0.0043, 0, 0.3365], ["Ge", "2a", 0.0054, 0, 0.6564], ["Ge", "2a", 0.3199, 0, 0.4824], ["Ge", "2a", 0.3359, 0, 0.987], ["Ge", "2a", 0.6609, 0, 0.9877], ["Ge", "2a", 0.6736, 0, 0.4809]], "relaxed_in": "r²SCAN", "starting_structure": "a calculated one, made by putting other elements into a structure from the Materials Project or the Crystallography Open Database and relaxing it with the learned potential PET-OMat"}, "values": {"mean_charges_e": {"Mg": 1.63, "Mn": 0.34, "Ga": -0.22, "Ge": -0.69}, "charges_of_unlike_sites_e": {"Mn1": 0.32, "Mn2": 0.45, "Mn3": 0.25, "Mn4": 0.38, "Ge1": -0.74, "Ge2": -0.44, "Ge3": -0.95, "Ge4": -0.93, "Ge5": -0.39}, "mean_basin_volumes_Å3": {"Mg": 6.3, "Mn": 12.4, "Ga": 18.0, "Ge": 19.5}}, "ground_state": {"method": "r²SCAN", "program": "our DFT code", "energy_above_hull_meV_per_atom": 64, "magnetic_order": "antiferromagnetic"}, "notes_on_the_results": {"notes": ["The remaining notes are on the crystal's structure and ground state.", "The crystal's structure is within 0.1 Å of space group Cmm2.", "The crystal's relaxation began in space group P6mm with 13 atoms in the primitive cell, and didn't keep that symmetry."]}, "run_times": {"this_property": ["Our DFT code, r²SCAN single point with Bader charges (26 atoms, 300 k-points, spin-polarised): 3.5 min on 16 vCPUs (AMD EPYC)."]}}